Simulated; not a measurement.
{"formula": "Fe2CoAl", "space_group": "F-43m", "property": "Bader charges", "method": {"name": "r²SCAN, with Bader's analysis of the density", "program": "our DFT code", "known_error": "In our tests on over 100 crystals, our DFT code's and VASP's mean charges of an element differed by 0.01 e in the median, and by about 0.3 e at most, in perchlorates, where our DFT code's match a calculation with all the electrons."}, "notes": ["Sites are numbered by element in the order of the structure's list, and are given only where an element's atoms differ by 0.05 e or more.", "A Bader charge is not an oxidation state: in a salt it's usually smaller, and in an alloy it also counts how the atoms share the space.", "Our own script averages the atoms' charges, and gives any maximum of the density on a bond between two like atoms of a non-metal or metalloid to those atoms.", "Electrons between the atoms, as in an electride, count as an atom's unless the density has a maximum there.", "The remaining notes are on the crystal's structure and ground state.", "r²SCAN puts the magnetic metals Cr, Fe and Co too low in energy beside many of their compounds, so one that has been made can seem unstable, most of all where that element is among its competing phases.", "r²SCAN can give a metal moments that are too large, or that the real one lacks, and can choose the wrong order."], "values": {"mean_charges_e": {"Fe": -0.33, "Co": -1.09, "Al": 1.74}, "charges_of_unlike_sites_e": {"Fe1": -0.72, "Fe2": 0.07}, "mean_basin_volumes_Å3": {"Fe": 12.8, "Co": 14.9, "Al": 6.1}}, "structure": {"cell": {"a": 5.714}, "sites": [["Fe", "4a", 0, 0, 0], ["Fe", "4c", 0.25, 0.25, 0.25], ["Co", "4b", 0.5, 0.5, 0.5], ["Al", "4d", 0.75, 0.75, 0.75]], "relaxed_in": "r²SCAN", "starting_structure": "a calculated one from the Open Quantum Materials Database"}, "ground_state": {"method": "r²SCAN", "program": "our DFT code", "energy_above_hull_meV_per_atom": 69, "magnetic_order": "ferromagnetic"}, "run_times": {"this_property": ["Our DFT code, r²SCAN single point with Bader charges (4 atoms, 17×17×17 k-mesh, spin-polarised): 42 s on 4 vCPUs (AMD EPYC)."]}}